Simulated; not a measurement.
{"formula": "Mn5Ge2", "space_group": "Ibam", "property": "lattice thermal conductivity", "of": {"temperature_K": 600}, "method": {"name": "the phonons' Boltzmann equation with three-phonon, four-phonon and isotope scattering but none by electrons or spins, and wave-like tunnelling between branches, on forces from r²SCAN", "program": "The DFT code, phono3py 4.13 and FourPhonon 1.3, with our own scripts for the force constants", "known_error": "In our test on six metals, against the lattice's part in published calculations that have the electrons' scattering, three came within 15% and three were about 2 to 4 times too high, and four carbides and nitrides that we checked for their high values were 4 to 9 times too high."}, "notes": ["The conductivity is a mean over directions, for the perfect lattice as it is at 0 K, whether or not that survives to this temperature.", "The force constants were fitted to the forces in 98 randomly displaced supercells, without the long-range forces of Born charges, which need a gap.", "The forces are those of the ferrimagnetic state that was calculated, at 0 K. Heat that the spins carry is left out, and so is their scattering of phonons. That scattering would lower the lattice's part, above all where the spins are disordered.", "In r²SCAN the crystal has no gap, or one of under 0.1 eV. Heat that electrons carry, which is most of a good metal's, is left out, and so is their scattering of phonons. In our test, InAs, InSb and black phosphorus, whose calculated gaps are under 0.1 eV, came within 13% of their measured conductivities. Cu, TiC and θ-TaN came within 15% of the lattice's part in published calculations that have that scattering, but W was 4 times as high. Al was about 2 to 3.5 times as high as published even without it. TiN, HfN, TaC and NbC, which were checked for their high values, were 4 to 9 times as high as published lattice parts.", "The strongest bonds set the cubic forces' share, which says little of a loosely held atom.", "The carriers' medians are weighted by the heat that each mode carries, and that of the free path needn't be the product of the other two. These medians follow whichever modes still carry the heat, so more scattering can raise them.", "Branches are counted from the lowest at each wavevector.", "The phonons' mesh has 630 wavevectors, and a listed mode's share of the heat is that of all its equivalent wavevectors together. The modes nearest Γ also stand for the longer waves that the mesh misses, so their shares, and those of the lowest frequencies, depend on the mesh.", "Tunnelling between branches is in the conductivity, and is left out of the shares of the heat and of the medians. Tunnelling isn't calculated again for any figure in grains, with one isotope or without four-phonon scattering.", "The grains' walls are taken to scatter every phonon.", "The heat capacity and the diffusivity too are the vibrations' alone.", "The supercells' electrons are smeared by 0.2 eV, which weakens any anomaly that comes from the Fermi surface.", "Wavevectors q are in the reciprocal axes of the conventional cell.", "The remaining notes are on the crystal's structure and ground state.", "r²SCAN can give a metal moments that are too large, or that the real one lacks, and can choose the wrong order.", "r²SCAN's large moments on Mn made several metals' volumes over 5% too large in our tests."], "caution": "The crystal's structure or ground state is in some doubt; see the notes after the results.", "values": {"conductivity_W_per_m_K": 2.1, "conductivity_by_axis_W_per_m_K": {"a": 2.2, "b": 1.9, "c": 2.0}, "isotopically_pure_conductivity_W_per_m_K": 2.1, "conductivity_in_100_nm_grains_W_per_m_K": 1.9, "lattice_thermal_diffusivity_mm2_per_s": 0.73, "isochoric_heat_capacity_MJ_per_m3_K": 2.8, "heat_carriers": {"median_free_path_nm": 4.8, "median_speed_km_per_s": 2.3, "median_lifetime_ps": 1.9, "percent_of_heat_capacity_that_carries_half_the_heat": 1.8}, "frequency_below_which_heat_is_carried_cm-1": {"50%": 67, "90%": 184}, "percent_of_heat_by_frequency_cm-1": {"0 to 25": 13, "25 to 50": 24, "50 to 75": 19, "75 to 100": 13, "100 to 125": 6, "125 to 150": 6, "150 to 175": 6, "175 to 200": 6, "200 to 225": 3, "over 225": 3}, "percent_of_heat_by_branch": {"1": 18, "2": 21, "3": 18, "4": 9, "5": 2, "6": 1, "7 to 42": 30}, "modes_that_carry_the_most_heat": [{"branch": 3, "at": "q = (0, 1/5, 0)", "equivalent_wavevectors": 2, "frequency_cm-1": 22, "speed_km_per_s": 4.0, "lifetime_ps": 24, "percent_of_heat": 2.2}, {"branch": 3, "at": "q = (1/7, 0, 0)", "equivalent_wavevectors": 2, "frequency_cm-1": 35, "speed_km_per_s": 4.5, "lifetime_ps": 11, "percent_of_heat": 2.0}, {"branch": 2, "at": "q = (0, 0, 1/9)", "equivalent_wavevectors": 2, "frequency_cm-1": 19, "speed_km_per_s": 2.8, "lifetime_ps": 29, "percent_of_heat": 1.8}, {"branch": 1, "at": "q = (0, 1/5, 0)", "equivalent_wavevectors": 2, "frequency_cm-1": 15, "speed_km_per_s": 2.7, "lifetime_ps": 43, "percent_of_heat": 1.8}, {"branch": 3, "at": "q = (1/7, 1/5, 1/9)", "equivalent_wavevectors": 8, "frequency_cm-1": 50, "speed_km_per_s": 4.2, "lifetime_ps": 3.9, "percent_of_heat": 1.7}, {"branch": 3, "at": "q = (1/7, 1/5, 0)", "equivalent_wavevectors": 4, "frequency_cm-1": 44, "speed_km_per_s": 4.6, "lifetime_ps": 5.6, "percent_of_heat": 1.6}, {"branch": 2, "at": "q = (1/7, 1/5, 0)", "equivalent_wavevectors": 4, "frequency_cm-1": 26, "speed_km_per_s": 2.7, "lifetime_ps": 16, "percent_of_heat": 1.6}, {"branch": 1, "at": "q = (0, 0, 1/9)", "equivalent_wavevectors": 2, "frequency_cm-1": 19, "speed_km_per_s": 2.7, "lifetime_ps": 28, "percent_of_heat": 1.6}], "heat_capacity_weighted_anharmonic_linewidth_percent_of_frequency": 3.9, "cubic_forces_at_classical_thermal_displacements_percent_of_harmonic": 26, "four_phonon_percent_of_heat_carrying_phonons_scattering": 11, "tunnelling_percent_of_conductivity": 24}, "structure": {"cell": {"a": 6.263, "b": 12.102, "c": 5.381}, "sites": [["Mn", "4a", 0, 0, 0.25], ["Mn", "8g", 0, 0.2314, 0.25], ["Mn", "8j", 0.1833, 0.4038, 0], ["Ge", "8j", 0.2244, 0.6185, 0]], "relaxed_in": "r²SCAN", "starting_structure": "a calculated one from the Materials Project"}, "ground_state": {"method": "r²SCAN", "program": "dft", "energy_above_hull_meV_per_atom": 0, "magnetic_order": "ferrimagnetic"}, "notes_on_the_results": {"notes": ["The conductivity would be 10% higher without four-phonon scattering, and 1% lower in the relaxation-time approximation.", "Our own correction for the longest sound waves, which phono3py's mesh samples poorly, gives 8% of the conductivity.", "A separate calculation of its harmonic spectrum, by frozen waves, found no imaginary mode at its own wavevectors.", "The remaining notes are on the crystal's structure and ground state.", "Learned potentials relaxed some other structures of this formula and put them higher, and DFT didn't calculate them, so one may still be lower."]}, "run_times": {"this_property": ["Drawing of randomly displaced supercells: 2 s on 4 vCPUs (AMD EPYC).", "r²SCAN single point, 104 runs (spin-polarised): from 59 s (42 atoms, 32 k-points) to 5.3 min (70 atoms, 30 k-points) on 16 vCPUs, summing to 4.5 h.", "phono3py and FourPhonon, phonon Boltzmann transport with three-phonon scattering and randomly sampled four-phonon processes, after a fit of force constants to given forces (14 atoms, 630 three-phonon q-points): 4.3 min on 16 vCPUs (AMD EPYC).", "Together these used 73 vCPU-hours."]}}